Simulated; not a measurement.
{"formula": "LaPd4In2Ga", "space_group": "R-3m", "property": "plasma frequency and Fermi velocity", "method": {"name": "r²SCAN", "program": "The DFT code and BoltzTraP2 26.3.1", "known_error": "In our tests on 28 metals, its plasma frequencies missed the measured ones by 13% in the median and were mostly too high, most of all in the magnets Fe and FeSn, at 1.7 and 2.6 times the measured."}, "notes": ["BoltzTraP2 interpolated the bands from 396 irreducible k-points. The sums over the Fermi surface are at 300 K, without spin–orbit coupling. The plasma frequency is Drude's, unscreened. All electrons are taken to have one mean free path λ, which isn't calculated. Correlations that make electrons heavier are left out."], "structure": {"cell": {"a": 4.501, "c": 26.623}, "sites": [["La", "3a", 0, 0, 0], ["Pd", "6c", 0, 0, 0.137], ["Pd", "6c", 0, 0, 0.4043], ["In", "6c", 0, 0, 0.2419], ["Ga", "3b", 0, 0, 0.5]], "relaxed_in": "r²SCAN", "starting_structure": "a calculated one from the Alexandria database"}, "values": {"plasma_frequency_eV": 5.13, "rms_fermi_velocity_1e5_m_per_s": 6.44, "resistivity_times_mean_free_path_1e-16_ohm_m2": 12.9, "lowest_plasma_frequency_eV": 3.58, "highest_plasma_frequency_eV": 5.75, "resistivity_times_mean_free_path_along_best_axis_1e-16_ohm_m2": 10.2, "resistivity_times_mean_free_path_along_worst_axis_1e-16_ohm_m2": 27.5}, "ground_state": {"method": "r²SCAN", "program": "dft", "energy_above_hull_meV_per_atom": 83, "magnetic_order": "none"}, "notes_on_the_results": {"notes": ["The plasma frequency is 5.75 eV in the ab plane and 3.58 along c, with a root mean square of 5.13. On their own k-mesh, these sums have 0.47 states per eV and atom at the Fermi level.", "The resistivity times λ is 10.2 × 10⁻¹⁶ Ω m² in the ab plane and 27.5 along c, with a harmonic mean of 12.9."]}, "run_times": {"this_property": ["r²SCAN single point with band energies (8 atoms, 338 k-points, bands at 58 k-points): 15 s on 4 vCPUs (AMD EPYC).", "r²SCAN single point with band energies, 4 runs (8 atoms, 338 k-points): from 9 s (bands at 144 k-points) to 22 s (bands at 320 k-points) on 16 vCPUs (AMD EPYC), summing to 62 s.", "BoltzTraP2, band interpolation and Boltzmann transport, 3 runs (8 atoms, 6 bands): from 11 s (396 irreducible k-points) to 13 s (144 irreducible k-points) on 4 vCPUs (AMD EPYC), summing to 36 s.", "Together these used 20 vCPU-minutes."]}}